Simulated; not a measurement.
{"formula": "Y(OH)3", "space_group": "P6_3/m", "property": "point defect", "of": {"defect": "F on O's site"}, "method": {"name": "r²SCAN supercell at one k-point, searched from several starting structures in PBEsol, corrected for its size, and set against HSE06's band edges", "program": "VASP 6.6.1, with our DFT code for the band edges and the permittivity, and pydefect 0.10.1 for the correction"}, "notes": ["Charges from +1 to −1 were calculated, in a supercell of 84 atoms whose images lie 9.5 Å apart. There, at one mean-value k-point, away from Γ, VASP relaxed twelve defect structures with PBEsol, and then, with r²SCAN, the best at each charge that the defect held. A relaxation stops, often at its first step in the second functional, once it is predicted to gain under 4 meV more in the first or 8 meV in the second, and that gain is counted. One that runs out of steps may have up to 50 meV left. The size correction (after Kumagai and Oba) uses a static permittivity of 7 to 43 by axis.", "The remaining notes are on the crystal's structure and ground state.", "The gap in r²SCAN is typically 20 to 30% too narrow, by our tests."], "caution": "Some of these results are doubtful; see the notes after them.", "structure": {"cell": {"a": 6.28, "c": 3.532}, "sites": [["Y", "2c", "1/3", "2/3", 0.25], ["O", "6h", 0.396, 0.0846, 0.25], ["H", "6h", 0.2767, 0.1381, 0.25]], "relaxed_in": "r²SCAN", "starting_structure": "a measured one from the Crystallography Open Database"}, "values": {"host_band_gap_eV": 5.55, "stable_charges": [1, -1], "transition_levels": [{"charges": "+1/-1", "above_valence_band_eV": 3.53, "below_conduction_band_eV": 2.02}], "formation_energy_with_fermi_level_at_valence_band_top_eV": {"+1": -2.0, "-1": 5.06}, "formation_energy_with_fermi_level_in_mid_gap_eV": 0.78, "growth_for_these_energies": {"favours_the_defect": "most", "chemical_potentials_from_elements_at_0_K_eV": {"F": -3.59, "O": -1.72}, "in_equilibrium_with": ["H₂ gas at 1000 K and 1 bar", "solid Y(OH)₂F from OQMD"]}}, "ground_state": {"method": "r²SCAN", "program": "our DFT code", "energy_above_hull_meV_per_atom": 0, "magnetic_order": "none"}, "notes_on_the_results": {"notes": ["Aligned by the mean electrostatic potential, HSE06's valence-band top lies 0.82 eV below r²SCAN's, and its conduction-band bottom 0.39 eV above r²SCAN's, whose gap is 4.35 eV with the supercell's settings. Unless it is said below, a deep level stays put while those edges move, so its depth changes by that edge's shift.", "The level (+1/−1) takes more than one electron at once (negative U), and there the charge 0 lies 1.33 eV higher.", "At a charge of +1, it has 3 H at 1.68 to 2.44 Å and 3 Y at 2.44 to 2.53 Å, where O had 3 H at 0.96 to 2.33 Å and 3 Y at 2.41 to 2.45 Å, and one H atom has moved 1.0 Å away from the defect's site. At a charge of −1, it has 5 H at 2.29 to 2.69 Å, 3 Y at 2.35 to 2.43 Å and 3 O at 2.63 to 2.75 Å, where O had 4 H at 0.96 to 2.77 Å, 3 Y at 2.41 to 2.45 Å and 3 O at 2.71 to 2.83 Å, and one H atom has moved 1.9 Å away from the defect's site.", "With the Fermi level at the valence-band top, the formation energy is 2.85 eV at a charge of 0. By these runs that charge is never stable.", "F₂, H₂ and O₂ are taken as no richer than at 1000 K and 1 bar, and all else is at 0 K. With the Fermi level less than 2.00 eV above the valence-band top, or less than 0.49 eV below the conduction-band bottom, its energy is below zero, so it would form until it had pushed the Fermi level back.", "Only the nearest neighbours are listed, so longer bonds may be left out. HSE06 often makes so wide a gap too narrow, by a few tenths of an eV or, in the widest, by over 2 eV, so levels may lie further from one edge or both than is given, and one just inside the true gap may be missed. The edges' error also passes into the formation energies of charged states, and of those with a shallow or localised carrier.", "The remaining notes are on the crystal's structure and ground state.", "Learned potentials relaxed some other structures of this formula and put them higher, and DFT didn't calculate them, so one may still be lower."], "on_the_method": {"known_error": "Twenty donors' levels were 0.15 eV from measured ones on average, but the seven deeper than 0.1 eV were 0.4 off and the worst 1.4; formation energies were 0.5 eV off for Schottky and Frenkel pairs, nearly all in halides, and a like calculation of neutral oxygen vacancies was 0.8 eV off."}}, "run_times": {"this_property": ["Our DFT code, r²SCAN single point (14 atoms, 112 k-points): 4 s on 4 vCPUs (Intel Xeon).", "Our DFT code, HSE06 single point (14 atoms, 54 k-points): 5 s on 16 vCPUs (Intel Xeon).", "Our DFT code, r²SCAN single point with band energies (14 atoms, 200 k-points, bands at 4 k-points): 6 s on 4 vCPUs (Intel Xeon).", "Our DFT code, r²SCAN DFPT Γ-point phonons, permittivity and Born charges with their ground state (14 atoms, 112 k-points, further k-points of its own for the field's response): 14 s on 16 vCPUs (AMD EPYC).", "pydefect, finite-size charge corrections, 17 runs: 2 to 3 s each on 4 vCPUs (AMD EPYC), summing to 43 s.", "Its runs, timed or not, include those on the perfect crystal, and any on an element, but not those behind its hull of competing phases."]}}